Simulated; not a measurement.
{"formula": "Sr2AgIrO6", "space_group": "P-1", "property": "infrared spectrum", "method": {"name": "r²SCAN, from the harmonic vibrations at Γ and the Born charges, with those charges from Berry phases, and with the electronic permittivity in PBEsol+U (U = 2.5 eV on Ir)", "program": "dft", "known_error": "In our tests of r²SCAN on 200 measured infrared and Raman lines of 41 crystals, half of the frequencies were within 1.6% and nine in ten within 7%, soft ones worst, but no intensity was compared with a measurement; none of those tests was on a magnet."}, "notes": ["By symmetry, the optical modes are 30Ag, seen in Raman spectra alone; and 27Au, seen in infrared spectra alone.", "Only a few kinds of bond are examined in naming a mode's motion, so it may also stretch others.", "The lines are at their harmonic, transverse frequencies. Stability away from Γ wasn't calculated. Intensities are areas, averaged over directions and for a mole of the formula as it's written. A relative one has the largest as 100, and is null where symmetry forbids the line. Only the main shares of the kinetic energy are given.", "The values leave out spin–orbit coupling.", "The remaining notes are on the crystal's structure and ground state.", "The magnetic orders were compared without spin–orbit coupling, which is strong on Ir, and can change which is lowest.", "r²SCAN can choose the wrong magnetic order, or give one to a crystal that really has none."], "caution": "Some of these results are doubtful; see the notes after them.", "values": {"infrared_active_lines": 27, "strongest_line_cm-1": null}, "structure": {"cell": {"a": 5.815, "b": 6.119, "c": 7.799, "alpha": 86.46, "beta": 87.59, "gamma": 82.81}, "sites": [["Ag", "2i", 0.2419, 0.2532, 0.2514], ["Sr", "2i", 0.2573, 0.7398, 0.4898], ["Sr", "2i", 0.2634, 0.7755, 0.0044], ["Ir", "2i", 0.2397, 0.2516, 0.7514], ["O", "2i", 0.0615, 0.5789, 0.2557], ["O", "2i", 0.0896, 0.0024, 0.6998], ["O", "2i", 0.1742, 0.187, 0.9926], ["O", "2i", 0.3077, 0.3206, 0.5107], ["O", "2i", 0.3982, 0.4931, 0.7992], ["O", "2i", 0.4655, 0.94, 0.2383]], "relaxed_in": "r²SCAN", "starting_structure": "a calculated one from the Alexandria database"}, "ground_state": {"method": "r²SCAN", "program": "dft", "energy_above_hull_meV_per_atom": 28, "magnetic_order": "antiferromagnetic", "kind_of_order_is_decided_in_this_method": false}, "notes_on_the_results": {"notes": ["HSE06 gave no electronic permittivity. The response to a field didn't converge with the k-points of our usual mesh, and no finer one was run. So PBEsol stood in for HSE06, with a U of 2.5 eV on Ir. In our tests PBEsol+U's value was 8 to 34% above HSE06's in seven magnets, and 81% in one with a narrow gap, so it doesn't compare well with another crystal's in HSE06. In PBEsol+U the gap is only 0.10 eV, just under our limit of 0.1 eV, below which the response to a field may not be converged. So the spectrum's numbers are only as calculated, and none but the number of lines counts as a value.", "The second strongest line, at 615 cm⁻¹, is 84% as strong as the strongest, so a small error could make them change places.", "The Born charges, as means over directions and each element's atoms, are 2.77 for Ag, 2.57 for Sr, 6.80 for Ir and −2.45 for O. A line's dipole needn't follow from the mean Born charges, since their principal values run from 1.47 to 3.63 for Ag, from 1.97 to 2.90 for Sr, from 3.52 to 9.19 for Ir and from −6.74 to −0.63 for O.", "The remaining notes are on the crystal's structure and ground state.", "The crystal's relaxation began in space group R3 with 10 atoms in the primitive cell, and didn't keep that symmetry.", "The magnetic order is undecided, since the states that were compared may fill their orbitals differently.", "Against the structure on which the magnetic orders were first compared, the lowest one's relaxation strains the crystal by up to 9.5% and shifts atoms by up to 0.47 Å.", "Without a U, the gap in r²SCAN of a compound with moments on an open d shell can be several times too narrow."]}, "run_times": {"this_property": ["r²SCAN finite-difference Γ-point phonons with their ground state (40 atoms, 84 k-points, spin-polarised): 2.8 h on 16 vCPUs (Intel Xeon).", "r²SCAN single point with Berry-phase polarisation, 61 runs (40 atoms, 105 k-points, spin-polarised): 79 s to 6.6 min each on 16 vCPUs, summing to 3.2 h.", "HSE06 single point (40 atoms, 16 k-points, spin-polarised): 2.9 min on 16 vCPUs (Intel Xeon).", "HSE06 DFPT permittivity and Born charges with their ground state (40 atoms, 16 k-points, spin-polarised): 2.3 h on 32 vCPUs (Intel Xeon).", "PBEsol+U single point, 7 runs (40 atoms, spin-polarised): from 11 s (16 k-points) to 53 s (84 k-points) on 16 vCPUs, summing to 2.5 min.", "PBEsol+U search for the lowest filling of the orbitals (40 atoms, 6 k-points, spin-polarised, light settings): 20 s on 4 vCPUs (AMD EPYC).", "PBEsol+U single point with band energies, 3 runs (40 atoms, 84 k-points, spin-polarised): from 89 s (bands at 15 k-points) to 5.4 min (bands at 140 k-points) on 16 vCPUs (Intel Xeon), summing to 9.5 min.", "PBEsol+U DFPT permittivity and Born charges with their ground state (40 atoms, 84 k-points, further k-points of its own for the field's response, spin-polarised): 50 min on 16 vCPUs (Intel Xeon).", "Together these used 186 vCPU-hours."]}}